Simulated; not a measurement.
{"formula": "CuZnP2O7", "space_group": "P-1", "property": "phonon spectrum", "method": {"name": "harmonic phonons by finite displacements in r²SCAN", "program": "The DFT code for the forces and phonopy 4.13 for the interpolation, with our own scripts for the force constants and sums", "known_error": "In our tests of r²SCAN on magnetic insulators, mostly with a U, the highest optical frequency at Γ, without any longitudinal shift, was typically 1% from the measured one and at worst 35% (17 crystals), and the entropy, which lacks the spins' part, up to 22% too low (4)."}, "notes": ["The force constants are from frozen waves at 8 distinct wavevectors, on a superlattice that is at least 12 Å across.", "The LO–TO splitting is from Born charges and ε∞ found by perturbation theory with PBEsol+U, on the crystal as relaxed in PBEsol+U, with a U of 7 eV on Cu, so the longitudinal modes and the highest frequency are less sure than the rest.", "The optical frequencies at Γ are without the shift of the longitudinal modes.", "The sums over the modes are given whether or not the crystal survives to each temperature, and leave out anharmonicity, thermal expansion and the spins' part.", "An instability between the calculated wavevectors could be missed, as could a weak one to a uniform strain.", "The Debye temperature is that of a Debye spectrum with the same mean frequency, and can lie far from the usual one, which rests on the sound waves.", "The dispersion's lines are in the reciprocal axes of the conventional cell, and run from Γ up to the wave that doubles the primitive cell. A point with * is interpolated, which is least sure for the lowest branches, and can make a real mode imaginary. At ζ = 0 the longitudinal modes have their shift for that direction.", "Wavevectors q are in the reciprocal axes of the conventional cell.", "The remaining notes are on the crystal's structure and ground state.", "r²SCAN can choose the wrong magnetic order, or give one to a crystal that really has none."], "caution": "The crystal's structure or ground state is in some doubt; see the notes after the results.", "values": {"has_imaginary_modes": false, "highest_frequency_cm-1": 1239, "optical_frequencies_at_gamma_cm-1": [71, 88, 94, 100, 116, 117, 136, 148, 154, 165, 172, 183, 187, 202, 207, 208, 215, 230, 230, 257, 258, 273, 292, 319, 325, 339, 348, 375, 377, 400, 413, 416, 430, 435, 438, 492, 498, 505, 528, 530, 551, 556, 566, 568, 580, 596, 609, 713, 741, 917, 951, 1002, 1020, 1035, 1056, 1065, 1066, 1082, 1083, 1116, 1141, 1162, 1167], "highest_longitudinal_frequency_at_gamma_cm-1": 1239, "frequencies_at_zone_boundary_cm-1": {"q = (0, 0, 1/2)": [37, 51, 62, 78, 99, 102, 109, 115, 116, 153, 159, 161, 162, 174, 184, 187, 202, 206, 211, 223, 224, 226, 256, 257, 276, 288, 309, 315, 334, 356, 365, 378, 402, 418, 422, 429, 443, 453, 493, 498, 498, 523, 540, 545, 569, 571, 584, 587, 605, 613, 725, 736, 917, 984, 1019, 1021, 1045, 1065, 1065, 1075, 1080, 1104, 1118, 1136, 1163, 1183], "q = (1/2, 0, 1/2)": [53, 82, 95, 101, 111, 113, 119, 120, 133, 138, 158, 162, 165, 171, 171, 187, 214, 225, 230, 232, 243, 249, 259, 264, 280, 290, 307, 317, 337, 344, 354, 365, 376, 398, 409, 415, 416, 458, 494, 495, 512, 514, 540, 544, 560, 564, 583, 590, 611, 616, 730, 735, 922, 952, 1024, 1030, 1034, 1036, 1068, 1079, 1091, 1096, 1128, 1142, 1174, 1212], "q = (0, 1/2, 1/2)": [63, 93, 94, 105, 108, 112, 116, 124, 138, 142, 159, 175, 176, 176, 181, 191, 202, 204, 216, 221, 228, 233, 247, 249, 271, 277, 283, 297, 332, 344, 366, 371, 407, 414, 422, 426, 434, 455, 496, 501, 506, 515, 542, 551, 563, 570, 579, 593, 600, 609, 724, 737, 927, 948, 1026, 1033, 1037, 1042, 1055, 1070, 1081, 1091, 1124, 1141, 1192, 1211], "q = (0, 1/2, 0)": [70, 75, 85, 94, 100, 104, 120, 126, 145, 147, 155, 163, 167, 175, 192, 195, 203, 210, 212, 223, 235, 238, 241, 255, 271, 281, 283, 304, 339, 345, 371, 373, 404, 410, 425, 425, 434, 439, 498, 506, 507, 515, 539, 546, 560, 565, 575, 582, 604, 621, 730, 734, 923, 941, 1027, 1029, 1034, 1036, 1062, 1075, 1082, 1093, 1119, 1143, 1178, 1234], "q = (1/2, 0, 0)": [70, 71, 89, 99, 102, 116, 123, 129, 133, 143, 148, 151, 168, 169, 188, 196, 217, 219, 221, 228, 236, 244, 258, 263, 282, 283, 309, 318, 326, 351, 366, 371, 380, 397, 408, 412, 422, 445, 493, 494, 514, 520, 543, 544, 557, 570, 591, 591, 607, 609, 724, 739, 923, 936, 1026, 1033, 1041, 1048, 1065, 1076, 1085, 1096, 1135, 1139, 1184, 1206], "q = (1/2, 1/2, 0)": [74, 93, 94, 106, 116, 125, 126, 133, 139, 142, 163, 168, 172, 177, 189, 194, 204, 207, 223, 228, 244, 246, 249, 265, 265, 271, 281, 298, 333, 349, 373, 375, 385, 399, 412, 412, 420, 437, 490, 500, 512, 518, 533, 550, 560, 568, 588, 588, 609, 618, 733, 734, 923, 937, 1005, 1023, 1031, 1036, 1062, 1074, 1102, 1121, 1132, 1157, 1162, 1213], "q = (1/2, 1/2, 1/2)": [84, 88, 96, 112, 119, 121, 122, 125, 142, 150, 159, 164, 165, 181, 184, 189, 198, 207, 232, 239, 242, 249, 250, 268, 272, 273, 282, 297, 331, 331, 358, 366, 393, 394, 413, 422, 429, 454, 490, 500, 508, 516, 536, 545, 563, 568, 584, 585, 614, 615, 724, 744, 927, 941, 1004, 1022, 1035, 1048, 1049, 1059, 1103, 1114, 1122, 1176, 1177, 1200]}, "dispersion_cm-1": {"(ζ, 0, 0)": {"ζ = 0": [0, 0, 0, 71, 88, 94, 100, 117, 117, 136, 148, 158, 165, 174, 183, 187, 202, 207, 215, 215, 229, 231, 257, 267, 278, 292, 319, 326, 339, 350, 375, 377, 402, 413, 416, 432, 435, 443, 492, 498, 506, 528, 549, 551, 558, 566, 580, 580, 600, 609, 714, 741, 917, 952, 1020, 1021, 1041, 1056, 1065, 1078, 1083, 1084, 1141, 1147, 1166, 1207], "ζ = 1/4*": [42, 51, 77, 89, 101, 106, 114, 117, 130, 137, 154, 159, 159, 169, 179, 185, 202, 210, 216, 224, 235, 246, 260, 269, 276, 280, 314, 321, 333, 354, 370, 374, 401, 404, 414, 420, 426, 443, 486, 503, 505, 525, 544, 545, 562, 567, 583, 590, 602, 610, 719, 740, 919, 945, 1024, 1026, 1041, 1054, 1064, 1079, 1083, 1091, 1138, 1143, 1175, 1207], "ζ = 1/2": [70, 71, 89, 99, 102, 116, 123, 129, 133, 143, 148, 151, 168, 169, 188, 196, 217, 219, 221, 228, 236, 244, 258, 263, 282, 283, 309, 318, 326, 351, 366, 371, 380, 397, 408, 412, 422, 445, 493, 494, 514, 520, 543, 544, 557, 570, 591, 591, 607, 609, 724, 739, 923, 936, 1026, 1033, 1041, 1048, 1065, 1076, 1085, 1096, 1135, 1139, 1184, 1206]}, "(0, ζ, 0)": {"ζ = 0": [0, 0, 0, 71, 88, 94, 100, 117, 117, 136, 148, 158, 165, 173, 187, 188, 202, 207, 211, 215, 229, 230, 257, 270, 275, 292, 319, 339, 340, 354, 375, 377, 404, 413, 416, 431, 435, 444, 492, 498, 507, 528, 532, 551, 558, 566, 568, 580, 605, 609, 721, 741, 917, 953, 1009, 1020, 1040, 1056, 1065, 1073, 1083, 1088, 1125, 1141, 1166, 1232], "ζ = 1/4*": [43, 50, 79, 90, 95, 101, 104, 121, 132, 134, 150, 159, 167, 173, 184, 196, 198, 206, 211, 219, 228, 235, 255, 268, 273, 286, 300, 325, 340, 349, 372, 376, 404, 412, 419, 428, 436, 441, 495, 500, 507, 522, 536, 549, 558, 565, 572, 580, 604, 616, 725, 738, 919, 947, 1015, 1025, 1039, 1047, 1063, 1073, 1083, 1091, 1121, 1143, 1171, 1233], "ζ = 1/2": [70, 75, 85, 94, 100, 104, 120, 126, 145, 147, 155, 163, 167, 175, 192, 195, 203, 210, 212, 223, 235, 238, 241, 255, 271, 281, 283, 304, 339, 345, 371, 373, 404, 410, 425, 425, 434, 439, 498, 506, 507, 515, 539, 546, 560, 565, 575, 582, 604, 621, 730, 734, 923, 941, 1027, 1029, 1034, 1036, 1062, 1075, 1082, 1093, 1119, 1143, 1178, 1234]}, "(0, 0, ζ)": {"ζ = 0": [0, 0, 0, 71, 88, 96, 100, 116, 117, 136, 148, 165, 165, 180, 187, 189, 202, 207, 215, 220, 229, 233, 257, 258, 275, 292, 319, 325, 339, 349, 376, 377, 400, 413, 416, 431, 435, 439, 492, 498, 505, 528, 551, 551, 565, 566, 580, 587, 609, 614, 713, 741, 917, 983, 1014, 1020, 1056, 1056, 1065, 1081, 1083, 1092, 1120, 1141, 1166, 1174], "ζ = 1/4*": [28, 34, 53, 78, 83, 100, 106, 115, 124, 135, 152, 160, 171, 173, 187, 190, 203, 207, 212, 218, 226, 231, 256, 259, 274, 290, 317, 319, 334, 353, 368, 379, 399, 418, 420, 428, 440, 446, 492, 498, 502, 525, 541, 551, 567, 569, 582, 587, 607, 614, 719, 739, 917, 983, 1017, 1019, 1049, 1062, 1065, 1077, 1082, 1099, 1119, 1139, 1163, 1179], "ζ = 1/2": [37, 51, 62, 78, 99, 102, 109, 115, 116, 153, 159, 161, 162, 174, 184, 187, 202, 206, 211, 223, 224, 226, 256, 257, 276, 288, 309, 315, 334, 356, 365, 378, 402, 418, 422, 429, 443, 453, 493, 498, 498, 523, 540, 545, 569, 571, 584, 587, 605, 613, 725, 736, 917, 984, 1019, 1021, 1045, 1065, 1065, 1075, 1080, 1104, 1118, 1136, 1163, 1183]}}, "density_of_states": {"bin_width_cm-1": 100, "percent_of_modes": [6, 19, 16, 9, 11, 13, 3, 3, 0, 3, 11, 6, 1]}, "mean_frequency_cm-1": 486, "mean_frequency_by_element_cm-1": {"Cu": 202, "Zn": 171, "P": 641, "O": 528}, "debye_temperature_of_the_mean_frequency_K": 933, "widest_gap_cm-1": 173, "branch_groups": [{"branches": 38, "range_cm-1": [0, 458], "kinetic_energy_percent": {"O": 58, "Zn": 16, "Cu": 15, "P": 11}}, {"branches": 12, "range_cm-1": [485, 623], "kinetic_energy_percent": {"O": 75, "P": 23}}, {"branches": 2, "range_cm-1": [713, 744], "kinetic_energy_percent": {"O": 50, "P": 49}}, {"branches": 1, "range_cm-1": [917, 927], "kinetic_energy_percent": {"O": 81, "P": 19}}, {"branches": 13, "range_cm-1": [936, 1239], "kinetic_energy_percent": {"O": 70, "P": 30}}], "zero_point_energy_meV_per_atom": 90.4, "vibrational_free_energy_meV_per_atom": {"50 K": 90, "100 K": 89, "200 K": 81, "298 K": 67, "600 K": -8, "1000 K": -158}, "vibrational_entropy_J_per_K_mol_atoms": {"50 K": 1.1, "100 K": 4.2, "200 K": 10.9, "298 K": 16.7, "600 K": 30.1, "1000 K": 41.7}, "isochoric_heat_capacity_J_per_K_mol_atoms": {"50 K": 2.5, "100 K": 6.8, "200 K": 12.8, "298 K": 16.4, "600 K": 21.6, "1000 K": 23.5}, "isochoric_specific_heat_at_298_K_J_per_g_K": 0.595, "mean_on_site_force_constant_N_per_m": {"Cu": 213, "Zn": 146, "P": 999, "O": 367}, "rms_displacement_along_one_axis_at_298_K_Å": {"Cu": 0.087, "Zn": 0.089, "P": 0.072, "O": 0.093}, "rms_displacement_along_one_axis_at_0_K_Å": {"Cu": 0.043, "Zn": 0.044, "P": 0.04, "O": 0.057}, "rms_displacement_by_axis_at_298_K_Å": {"Cu": {"a": 0.069, "b": 0.075, "c": 0.109}, "Zn": {"a": 0.088, "b": 0.082, "c": 0.1}, "P": {"a": 0.067, "b": 0.064, "c": 0.079}, "O": {"a": 0.09, "b": 0.083, "c": 0.103}}}, "structure": {"cell": {"a": 6.08, "b": 6.279, "c": 7.112, "alpha": 69.68, "beta": 75.96, "gamma": 80.83}, "sites": [["Cu", "2i", 0.1617, 0.0939, 0.2763], ["Zn", "2i", 0.4403, 0.285, 0.6986], ["P", "2i", 0.1002, 0.6388, 0.174], ["P", "2i", 0.3418, 0.7895, 0.7355], ["O", "2i", 0.1027, 0.3943, 0.3093], ["O", "2i", 0.1311, 0.248, 0.8659], ["O", "2i", 0.1528, 0.9486, 0.6451], ["O", "2i", 0.2352, 0.7849, 0.2344], ["O", "2i", 0.25, 0.6225, 0.9557], ["O", "2i", 0.4561, 0.6301, 0.6138], ["O", "2i", 0.4888, 0.0663, 0.2445]], "relaxed_in": "r²SCAN", "starting_structure": "a calculated one from the Alexandria database"}, "ground_state": {"method": "r²SCAN", "program": "dft", "energy_above_hull_meV_per_atom": 10, "magnetic_order": "antiferromagnetic"}, "notes_on_the_results": {"notes": ["The zone's boundary is listed only where a wave doubles the cell. The softest mode there has 37% of its kinetic energy on O, 30% on Zn, 20% on Cu and 13% on P.", "The forces are those of its calculated antiferromagnetic order at 0 K.", "The remaining notes are on the crystal's structure and ground state.", "The crystal lies 10 meV per atom above another structure of this formula, one from the Materials Project in space group P-1 too but with its atoms arranged differently.", "Without a U, the gap in r²SCAN of a compound with moments on an open d shell can be several times too narrow."]}, "run_times": {"this_property": ["r²SCAN single point, 298 runs (spin-polarised): from 21 s (44 atoms, 64 k-points) to 5.2 min (88 atoms, 32 k-points) on 16 vCPUs, summing to 9.2 h.", "PBEsol+U single point, 3 runs (44 atoms, spin-polarised): from 18 s (24 k-points) to 55 s (90 k-points) on 16 vCPUs (Intel Xeon), summing to 96 s.", "PBEsol+U search for the lowest filling of the orbitals (44 atoms, 8 k-points, spin-polarised, light settings): 77 s on 4 vCPUs (Intel Xeon).", "PBEsol+U relaxation (44 atoms, 24 k-points, spin-polarised, 8 steps): 53 s on 16 vCPUs (Intel Xeon).", "PBEsol+U single point with band energies, 3 runs (44 atoms, 90 k-points, spin-polarised): from 94 s (bands at 45 k-points) to 2.4 min (bands at 107 k-points) on 16 vCPUs (Intel Xeon), summing to 5.6 min.", "PBEsol+U DFPT permittivity and Born charges with their ground state (44 atoms, 36 k-points, further k-points of its own for the field's response, spin-polarised): 4.3 min on 16 vCPUs (Intel Xeon).", "phonopy, phonon spectrum and thermal properties from given force constants (22 atoms): 11 s on 4 vCPUs (AMD EPYC).", "phonopy, phonon density of states from given force constants (22 atoms): 6 s on 4 vCPUs (AMD EPYC).", "phonopy, phonon dispersion from given force constants (22 atoms): 2 s on 4 vCPUs (AMD EPYC).", "Together these used 151 vCPU-hours."]}}